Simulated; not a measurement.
{"formula": "Sc2ZrAu6", "space_group": "C2/m", "property": "plasma frequency and Fermi velocity", "method": {"name": "r²SCAN", "program": "The DFT code and BoltzTraP2 26.3.1", "known_error": "In our tests on 28 metals, its plasma frequencies missed the measured ones by 13% in the median and were mostly too high, most of all in the magnets Fe and FeSn, at 1.7 and 2.6 times the measured."}, "notes": ["BoltzTraP2 interpolated the bands from 3050 irreducible k-points. The sums over the Fermi surface are at 300 K, without spin–orbit coupling. The plasma frequency is Drude's, unscreened. All electrons are taken to have one mean free path λ, which isn't calculated. Correlations that make electrons heavier are left out."], "structure": {"cell": {"a": 5.007, "b": 15.403, "c": 5.021, "beta": 119.66}, "sites": [["Sc", "4g", 0, 0.166, 0], ["Zr", "2c", 0, 0, 0.5], ["Au", "4i", 0.3291, 0, 0.1683], ["Au", "8j", 0.1693, 0.3343, 0.3333]], "relaxed_in": "r²SCAN", "starting_structure": "a calculated one from the Alexandria database"}, "values": {"plasma_frequency_eV": 2.9, "rms_fermi_velocity_1e5_m_per_s": 4.19, "resistivity_times_mean_free_path_1e-16_ohm_m2": 26.7, "lowest_plasma_frequency_eV": 2.34, "highest_plasma_frequency_eV": 3.28, "resistivity_times_mean_free_path_along_best_axis_1e-16_ohm_m2": 22.0, "resistivity_times_mean_free_path_along_worst_axis_1e-16_ohm_m2": 38.0}, "ground_state": {"method": "r²SCAN", "program": "dft", "energy_above_hull_meV_per_atom": 92, "magnetic_order": "none"}, "notes_on_the_results": {"notes": ["The plasma frequency is 3.28 eV at 9° from the normal to the bc plane, 2.99 along b and 2.34 at 9° from c, with a root mean square of 2.90. On their own k-mesh, these sums have 0.34 states per eV and atom at the Fermi level.", "The resistivity times λ is 22.0 × 10⁻¹⁶ Ω m² at 14° from the normal to the bc plane, 24.7 along b and 38.0 at 14° from c, with a harmonic mean of 26.7."]}, "run_times": {"this_property": ["r²SCAN single point with band energies, 9 runs (9 atoms, 320 k-points): from 8 s (bands at 160 k-points) to 53 s (bands at 1,017 k-points) on 16 vCPUs, summing to 3.4 min.", "BoltzTraP2, band interpolation and Boltzmann transport, 4 runs (9 atoms, 4 bands): from 4 s (160 irreducible k-points) to 46 s (3,050 irreducible k-points) on 4 vCPUs (AMD EPYC), summing to 59 s.", "Together these used 58 vCPU-minutes."]}}